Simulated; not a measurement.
{"formula": "La2Ge", "space_group": "Pnma", "property": "electric field gradients and quadrupole couplings", "method": {"name": "r²SCAN", "program": "dft", "known_error": "These runs use the DFT code's usual PAW data, as the ground state did."}, "notes": ["The gradients are for atoms at rest. Vzz is the tensor's principal value of largest size. A coupling is the size of eQVzz/h, for the isotope's tabulated quadrupole moment Q (Stone, IAEA, INDC(NDS)-0833, 2021). A site's number counts its element's sites in the structure's order.", "The gradients are those of the magnetic state, whose order, uneven filling of the orbitals or slight distortion can give a site a gradient or an asymmetry that the structure's symmetry forbids. Where it makes a site's atoms differ, the largest is given. An NQR line leaves out the hyperfine field of that order, which would split it.", "The remaining notes are on the crystal's structure and ground state.", "r²SCAN can give a metal moments that are too large, or that the real one lacks, and can choose the wrong order."], "caution": "Some of these results are doubtful; see the notes after them.", "values": {"sites": {"La1": {"Vzz_1e21_V_per_m2": 17.5, "asymmetry": 0.59, "Vzz_axis": "along c", "isotope": "139La", "quadrupole_coupling_size_MHz": 87.0, "highest_NQR_line_MHz": 18.0}, "La2": {"Vzz_1e21_V_per_m2": 14.8, "asymmetry": 0.82, "Vzz_axis": "towards a neighbouring Ge", "isotope": "139La", "quadrupole_coupling_size_MHz": 73.6, "highest_NQR_line_MHz": 14.6}, "Ge": {"Vzz_1e21_V_per_m2": 0.98, "asymmetry": 0.49, "isotope": "73Ge", "quadrupole_coupling_size_MHz": 4.66, "highest_NQR_line_MHz": 0.762}}}, "structure": {"cell": {"a": 8.279, "b": 4.219, "c": 10.836}, "sites": [["La", "4c", 0.0513, 0.25, 0.1871], ["La", "4c", 0.3172, 0.25, 0.9601], ["Ge", "4c", 0.1555, 0.25, 0.6767]], "relaxed_in": "r²SCAN", "starting_structure": "a calculated one from the Alexandria database"}, "ground_state": {"method": "r²SCAN", "program": "dft", "energy_above_hull_meV_per_atom": 34, "magnetic_order": "ferromagnetic", "kind_of_order_is_decided_in_this_method": false}, "notes_on_the_results": {"notes": ["At Ge, a coarser mesh of k-points may change the gradient by up to a quarter, or by 0.04 × 10²¹ V/m² where it is small.", "Where the asymmetry is near 1, Vzz's sign and axis say little.", "The remaining notes are on the crystal's structure and ground state.", "The magnetic order is undecided, since a rougher run with opposed spins, which are slight within the atomic spheres, ended near or below parallel spins and wasn't followed up."]}, "run_times": {"this_property": ["r²SCAN single point with electric field gradients (12 atoms, 520 k-points, spin-polarised): 2.2 min on 16 vCPUs (Intel Xeon).", "r²SCAN single point with electric field gradients on a coarser k-mesh as a check (12 atoms, 240 k-points, spin-polarised): 3.7 min on 4 vCPUs (Intel Xeon).", "Together these used 49 vCPU-minutes."]}}